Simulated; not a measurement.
{"formula": "La3BiTe2", "space_group": "Cmmm", "property": "electric field gradients and quadrupole couplings", "method": {"name": "r²SCAN+rVV10", "program": "dft", "known_error": "In our tests on 74 crystals, 83 quadrupole couplings of various elements lay typically 10% from the measured ones, and within 25% four times in five, though small ones can be far off."}, "notes": ["Spin–orbit coupling is left out, which can move the gradients at and beside Bi and Te. In our tests it moved some heavy elements' by next to nothing, and Bi's in Bi₂Se₃ by over half."], "caution": "Some of these results are doubtful; see the notes after them.", "structure": {"cell": {"a": 6.521, "b": 19.554, "c": 6.512}, "sites": [["La", "2a", 0, 0, 0], ["La", "2c", 0.5, 0, 0.5], ["La", "4i", 0, 0.3334, 0], ["La", "4j", 0, 0.1671, 0.5], ["Bi", "4i", 0, 0.1664, 0], ["Te", "2b", 0.5, 0, 0], ["Te", "2d", 0, 0, 0.5], ["Te", "4j", 0, 0.3337, 0.5]], "relaxed_in": "r²SCAN+rVV10", "starting_structure": "a calculated one from the Alexandria database"}, "values": {"sites": null}, "ground_state": {"method": "r²SCAN+rVV10", "program": "dft", "energy_above_hull_meV_per_atom": 0, "magnetic_order": "none"}, "notes_on_the_results": {"notes": ["The gradients are for atoms at rest. Vzz is the tensor's principal value of largest size, in 10²¹ V/m², and η its asymmetry. C_Q is the size of eQVzz/h, for ²⁰⁹Bi, which has spin 9/2 and Q = −422 mb (arXiv:2503.19488). A site's number counts its element's sites in the structure's order. None is given as a value, since a gradient at Bi didn't settle.", "The gradient at Bi didn't settle, since its Vzz of about −1.14 changes by 0.51 on a coarser mesh of k-points.", "Vzz at other sites: La1 −4.73, La2 −0.28, La3 −3.42 (with η = 0.89, so of unsure sign), La4 −4.70, Te1 +1.11, Te2 +1.07, Te3 −0.90. Vzz at La2, Te1 and Te2 is unsure, since it changes much with the k-points.", "At another element's site that isn't called unsure, a coarser mesh of k-points may change the gradient by up to a quarter, or by 0.04 × 10²¹ V/m² where it is small."]}, "run_times": {"this_property": ["r²SCAN+rVV10 single point with electric field gradients, 2 runs (12 atoms, 800 eV cutoff): 40 s (216 k-points) and 73 s (480 k-points) on 16 vCPUs (AMD EPYC)."]}}